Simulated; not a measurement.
{"material": "amorphous La₀.₅Y₀.₅O₁.₀₉N₀.₂₇ on 4H-SiC", "family": "amorphous insulators on GaN and silicon carbide", "design": {"channel": "4H-SiC", "host": "La", "guest": "Y", "share": 0.5, "nitrogen": 0.2}, "what": "one periodic stack of amorphous La₀.₅Y₀.₅O₁.₀₉N₀.₂₇ and 4H-SiC(0001), with two interfaces", "formula": "La19Y19C120H24N12O51Si120", "method": "Quenched from the melt with the learned potential PET-MAD, and partly relaxed in r²SCAN with the channel's inner planes held. The barriers use this stack's line-up, HSE06 edges for the channel, and dielectric-dependent PBE0 edges for the vibrating glass. The channel is two mirrored halves, whose backs are capped with hydrogen and face each other across a gap.", "check_against_measurements": {"summary": "Barriers for holes were compared with 18 photoemission values from three groups, mostly of simple oxides on GaN. A change of insulator within one group's values was 0.63 eV off, against 1.03 eV for predicting no change, but among the metal oxides alone it was hardly better than predicting no change. Barriers for electrons failed the same check (1.6 eV off, no better than no change), and oxynitrides, the interface's own dipole and the other properties are unchecked.", "properties": {"barrier for holes": {"bar": "missed, with an error in a change of 0.63 eV, where 0.5 was allowed and predicting no change gives 1.03", "least_change_taken_as_resolved": "0.65 eV"}}, "failed": {"barrier for electrons": "an error in a change of 1.63 eV, against a bar of 0.50 and 1.60 for predicting no change"}}, "known_limit": "Against 12 measured cases on GaN and SiC, ten of this method's conduction edges were within about 0.8 eV, as often high as low. MgO's was about 3 eV too low, and that of an oxide of Al and Ti 1.5 eV too high. So a change in the barrier for electrons between insulators was no better than predicting none.", "caveats": ["By our own rule, a cell is partly crystallised if its cations' strongest Bragg peak is over half a perfect crystal's. Glassy ones have 0.15 to 0.4 of it, and some lie between.", "The hybrid's gaps of these glasses can miss those of real films by about 2 eV either way. Silica's is 9.9 eV against a measured 8.9 (Afanas'ev and Stesmans, 2000), and MgO's barriers on GaN are 2.3 eV for holes and 0.1 for electrons, against a measured 1.2 and 2.8 (Supardan and colleagues, 2019)."], "quench_ps": 13.8, "partly_crystallised": false, "strongest_bragg_peak_of_the_cations": 0.347, "barriers_ev": {"electrons": 0.052, "holes": 0.373}, "r2scan_gap_at_one_k_point_ev": 1.304, "largest_force_left_ev_angstrom": 0.179, "structure_from_learned_potential": {"lattice_angstrom": [[9.228, 5.328, 0.0], [-9.228, 5.328, 0.0], [0.0, 0.0, 47.527]], "sites_fractional": [["Si", 0.9945, 0.5, 0.5777], ["Si", 0.1655, 0.8291, 0.5794], ["Si", 0.9985, 0.0007, 0.5782], ["Si", 0.1706, 0.3411, 0.5772], ["Si", 0.3443, 0.6704, 0.578], ["Si", 0.3321, 0.1639, 0.5778], ["Si", 0.5194, 0.4989, 0.5731], ["Si", 0.6743, 0.8312, 0.5792], ["Si", 0.5045, 0.0006, 0.5785], ["Si", 0.6673, 0.3527, 0.5752], ["Si", 0.8093, 0.642, 0.5737], ["Si", 0.836, 0.172, 0.5792], ["C", 0.1692, 0.6648, 0.5657], ["C", 0.3316, 0.9961, 0.5651], ["C", 0.1664, 0.1672, 0.5648], ["C", 0.344, 0.5024, 0.5645], ["C", 0.5077, 0.8367, 0.5645], ["C", 0.4934, 0.3245, 0.5614], ["C", 0.6667, 0.6712, 0.56], ["C", 0.8347, 0.0034, 0.5649], ["C", 0.6683, 0.1751, 0.5662], ["C", 0.8377, 0.4984, 0.5601], ["C", 0.9919, 0.8244, 0.5669], ["C", 0.0014, 0.3367, 0.5644], ["Si", 0.1673, 0.6667, 0.5246], ["Si", 0.3329, 0.9988, 0.5245], ["Si", 0.1662, 0.1668, 0.5243], ["Si", 0.3356, 0.5007, 0.5239], ["Si", 0.5016, 0.8339, 0.5245], ["Si", 0.4982, 0.331, 0.5224], ["Si", 0.6664, 0.6683, 0.5218], ["Si", 0.8334, 0.0008, 0.5246], ["Si", 0.6671, 0.1685, 0.5247], ["Si", 0.8344, 0.4994, 0.5219], ["Si", 0.9982, 0.8314, 0.5246], ["Si", 0.9997, 0.3336, 0.5242], ["C", 0.1667, 0.5, 0.5105], ["C", 0.3333, 0.8333, 0.5105], ["C", 0.1667, 1.0, 0.5105], ["C", 0.3333, 0.3333, 0.5105], ["C", 0.5, 0.6667, 0.5105], ["C", 0.5, 0.1667, 0.5105], ["C", 0.6667, 0.5, 0.5105], ["C", 0.8333, 0.8333, 0.5105], ["C", 0.6667, 1.0, 0.5105], ["C", 0.8333, 0.3333, 0.5105], ["C", 0.0, 0.6667, 0.5105], ["C", 0.0, 0.1667, 0.5105], ["Si", 0.1667, 0.5, 0.4707], ["Si", 0.3333, 0.8333, 0.4707], ["Si", 0.1667, 1.0, 0.4707], ["Si", 0.3333, 0.3333, 0.4707], ["Si", 0.5, 0.6667, 0.4707], ["Si", 0.5, 0.1667, 0.4707], ["Si", 0.6667, 0.5, 0.4707], ["Si", 0.8333, 0.8333, 0.4707], ["Si", 0.6667, 1.0, 0.4707], ["Si", 0.8333, 0.3333, 0.4707], ["Si", 0.0, 0.6667, 0.4707], ["Si", 0.0, 0.1667, 0.4707], ["C", 0.1667, 0.6667, 0.4574], ["C", 0.3333, 0.0, 0.4574], ["C", 0.1667, 0.1667, 0.4574], ["C", 0.3333, 0.5, 0.4574], ["C", 0.5, 0.8333, 0.4574], ["C", 0.5, 0.3333, 0.4574], ["C", 0.6667, 0.6667, 0.4574], ["C", 0.8333, 0.0, 0.4574], ["C", 0.6667, 0.1667, 0.4574], ["C", 0.8333, 0.5, 0.4574], ["C", 0.0, 0.8333, 0.4574], ["C", 0.0, 0.3333, 0.4574], ["Si", 0.1667, 0.6667, 0.4177], ["Si", 0.3333, 0.0, 0.4177], ["Si", 0.1667, 0.1667, 0.4177], ["Si", 0.3333, 0.5, 0.4177], ["Si", 0.5, 0.8333, 0.4177], ["Si", 0.5, 0.3333, 0.4177], ["Si", 0.6667, 0.6667, 0.4177], ["Si", 0.8333, 0.0, 0.4177], ["Si", 0.6667, 0.1667, 0.4177], ["Si", 0.8333, 0.5, 0.4177], ["Si", 0.0, 0.8333, 0.4177], ["Si", 0.0, 0.3333, 0.4177], ["C", 1.0, 0.5, 0.4045], ["C", 0.1667, 0.8333, 0.4045], ["C", 0.0, 0.0, 0.4045], ["C", 0.1667, 0.3333, 0.4045], ["C", 0.3333, 0.6667, 0.4045], ["C", 0.3333, 0.1667, 0.4045], ["C", 0.5, 0.5, 0.4045], ["C", 0.6667, 0.8333, 0.4045], ["C", 0.5, 1.0, 0.4045], ["C", 0.6667, 0.3333, 0.4045], ["C", 0.8333, 0.6667, 0.4045], ["C", 0.8333, 0.1667, 0.4045], ["Si", 1.0, 0.5, 0.3647], ["Si", 0.1667, 0.8333, 0.3647], ["Si", 0.0, 0.0, 0.3647], ["Si", 0.1667, 0.3333, 0.3647], ["Si", 0.3333, 0.6667, 0.3647], ["Si", 0.3333, 0.1667, 0.3647], ["Si", 0.5, 0.5, 0.3647], ["Si", 0.6667, 0.8333, 0.3647], ["Si", 0.5, 1.0, 0.3647], ["Si", 0.6667, 0.3333, 0.3647], ["Si", 0.8333, 0.6667, 0.3647], ["Si", 0.8333, 0.1667, 0.3647], ["C", 0.1667, 0.6667, 0.3514], ["C", 0.3333, 0.0, 0.3514], ["C", 0.1667, 0.1667, 0.3514], ["C", 0.3333, 0.5, 0.3514], ["C", 0.5, 0.8333, 0.3514], ["C", 0.5, 0.3333, 0.3514], ["C", 0.6667, 0.6667, 0.3514], ["C", 0.8333, 0.0, 0.3514], ["C", 0.6667, 0.1667, 0.3514], ["C", 0.8333, 0.5, 0.3514], ["C", 0.0, 0.8333, 0.3514], ["C", 0.0, 0.3333, 0.3514], ["H", 0.1667, 0.6667, 0.3289], ["H", 0.3333, 0.0, 0.3289], ["H", 0.1667, 0.1667, 0.3289], ["H", 0.3333, 0.5, 0.3289], ["H", 0.5, 0.8333, 0.3289], ["H", 0.5, 0.3333, 0.3289], ["H", 0.6667, 0.6667, 0.3289], ["H", 0.8333, 0.0, 0.3289], ["H", 0.6667, 0.1667, 0.3289], ["H", 0.8333, 0.5, 0.3289], ["H", 0.0, 0.8333, 0.3289], ["H", 0.0, 0.3333, 0.3289], ["Si", 0.9977, 0.5003, 0.0003], ["Si", 0.1661, 0.8296, 0.9984], ["Si", 0.9986, 0.0023, 0.9981], ["Si", 0.1648, 0.3382, 0.9995], ["Si", 0.3404, 0.669, 0.9984], ["Si", 0.3321, 0.1597, 0.9992], ["Si", 0.498, 0.498, 1.0], ["Si", 0.6698, 0.8406, 0.9995], ["Si", 0.5, 0.0009, 0.9986], ["Si", 0.6656, 0.3329, 0.002], ["Si", 0.8281, 0.6646, 0.9983], ["Si", 0.8314, 0.172, 0.0002], ["C", 0.1692, 0.6655, 0.0122], ["C", 0.3315, 0.9959, 0.0129], ["C", 0.1671, 0.1685, 0.0118], ["C", 0.3336, 0.5012, 0.0132], ["C", 0.5015, 0.8358, 0.0128], ["C", 0.4969, 0.3309, 0.0131], ["C", 0.6647, 0.6681, 0.0125], ["C", 0.8353, 0.0051, 0.013], ["C", 0.6641, 0.1659, 0.014], ["C", 0.8326, 0.5022, 0.0135], ["C", 0.9984, 0.833, 0.0116], ["C", 0.9988, 0.3353, 0.0136], ["Si", 0.1676, 0.6667, 0.0524], ["Si", 0.3328, 0.999, 0.0526], ["Si", 0.1666, 0.1668, 0.0522], ["Si", 0.3334, 0.5005, 0.0528], ["Si", 0.5, 0.8337, 0.0525], ["Si", 0.4995, 0.3327, 0.053], ["Si", 0.6665, 0.6672, 0.0525], ["Si", 0.8339, 0.0009, 0.0527], ["Si", 0.666, 0.1664, 0.0532], ["Si", 0.833, 0.5004, 0.0531], ["Si", 0.9997, 0.8334, 0.052], ["Si", 1.0, 0.3336, 0.053], ["C", 0.1667, 0.5, 0.0661], ["C", 0.3333, 0.8333, 0.0661], ["C", 0.1667, 1.0, 0.0661], ["C", 0.3333, 0.3333, 0.0661], ["C", 0.5, 0.6667, 0.0661], ["C", 0.5, 0.1667, 0.0661], ["C", 0.6667, 0.5, 0.0661], ["C", 0.8333, 0.8333, 0.0661], ["C", 0.6667, 1.0, 0.0661], ["C", 0.8333, 0.3333, 0.0661], ["C", 0.0, 0.6667, 0.0661], ["C", 0.0, 0.1667, 0.0661], ["Si", 0.1667, 0.5, 0.106], ["Si", 0.3333, 0.8333, 0.106], ["Si", 0.1667, 1.0, 0.106], ["Si", 0.3333, 0.3333, 0.106], ["Si", 0.5, 0.6667, 0.106], ["Si", 0.5, 0.1667, 0.106], ["Si", 0.6667, 0.5, 0.106], ["Si", 0.8333, 0.8333, 0.106], ["Si", 0.6667, 1.0, 0.106], ["Si", 0.8333, 0.3333, 0.106], ["Si", 0.0, 0.6667, 0.106], ["Si", 0.0, 0.1667, 0.106], ["C", 0.1667, 0.6667, 0.1192], ["C", 0.3333, 0.0, 0.1192], ["C", 0.1667, 0.1667, 0.1192], ["C", 0.3333, 0.5, 0.1192], ["C", 0.5, 0.8333, 0.1192], ["C", 0.5, 0.3333, 0.1192], ["C", 0.6667, 0.6667, 0.1192], ["C", 0.8333, 0.0, 0.1192], ["C", 0.6667, 0.1667, 0.1192], ["C", 0.8333, 0.5, 0.1192], ["C", 0.0, 0.8333, 0.1192], ["C", 0.0, 0.3333, 0.1192], ["Si", 0.1667, 0.6667, 0.1589], ["Si", 0.3333, 0.0, 0.1589], ["Si", 0.1667, 0.1667, 0.1589], ["Si", 0.3333, 0.5, 0.1589], ["Si", 0.5, 0.8333, 0.1589], ["Si", 0.5, 0.3333, 0.1589], ["Si", 0.6667, 0.6667, 0.1589], ["Si", 0.8333, 0.0, 0.1589], ["Si", 0.6667, 0.1667, 0.1589], ["Si", 0.8333, 0.5, 0.1589], ["Si", 0.0, 0.8333, 0.1589], ["Si", 0.0, 0.3333, 0.1589], ["C", 1.0, 0.5, 0.1721], ["C", 0.1667, 0.8333, 0.1721], ["C", 0.0, 0.0, 0.1721], ["C", 0.1667, 0.3333, 0.1721], ["C", 0.3333, 0.6667, 0.1721], ["C", 0.3333, 0.1667, 0.1721], ["C", 0.5, 0.5, 0.1721], ["C", 0.6667, 0.8333, 0.1721], ["C", 0.5, 1.0, 0.1721], ["C", 0.6667, 0.3333, 0.1721], ["C", 0.8333, 0.6667, 0.1721], ["C", 0.8333, 0.1667, 0.1721], ["Si", 1.0, 0.5, 0.2119], ["Si", 0.1667, 0.8333, 0.2119], ["Si", 0.0, 0.0, 0.2119], ["Si", 0.1667, 0.3333, 0.2119], ["Si", 0.3333, 0.6667, 0.2119], ["Si", 0.3333, 0.1667, 0.2119], ["Si", 0.5, 0.5, 0.2119], ["Si", 0.6667, 0.8333, 0.2119], ["Si", 0.5, 1.0, 0.2119], ["Si", 0.6667, 0.3333, 0.2119], ["Si", 0.8333, 0.6667, 0.2119], ["Si", 0.8333, 0.1667, 0.2119], ["C", 0.1667, 0.6667, 0.2252], ["C", 0.3333, 0.0, 0.2252], ["C", 0.1667, 0.1667, 0.2252], ["C", 0.3333, 0.5, 0.2252], ["C", 0.5, 0.8333, 0.2252], ["C", 0.5, 0.3333, 0.2252], ["C", 0.6667, 0.6667, 0.2252], ["C", 0.8333, 0.0, 0.2252], ["C", 0.6667, 0.1667, 0.2252], ["C", 0.8333, 0.5, 0.2252], ["C", 0.0, 0.8333, 0.2252], ["C", 0.0, 0.3333, 0.2252], ["H", 0.1667, 0.6667, 0.2477], ["H", 0.3333, 0.0, 0.2477], ["H", 0.1667, 0.1667, 0.2477], ["H", 0.3333, 0.5, 0.2477], ["H", 0.5, 0.8333, 0.2477], ["H", 0.5, 0.3333, 0.2477], ["H", 0.6667, 0.6667, 0.2477], ["H", 0.8333, 0.0, 0.2477], ["H", 0.6667, 0.1667, 0.2477], ["H", 0.8333, 0.5, 0.2477], ["H", 0.0, 0.8333, 0.2477], ["H", 0.0, 0.3333, 0.2477], ["Y", 0.4352, 0.0628, 0.9273], ["O", 0.491, 0.488, 0.9656], ["O", 0.3705, 0.4899, 0.9101], ["N", 0.1862, 0.8982, 0.7343], ["Y", 0.9977, 0.4946, 0.7931], ["O", 0.164, 0.8183, 0.9641], ["Y", 0.5574, 0.6743, 0.938], ["La", 0.5113, 0.5789, 0.6371], ["O", 0.9734, 0.4639, 0.6833], ["N", 0.2666, 0.0984, 0.6745], ["Y", 0.2649, 0.1425, 0.7587], ["O", 0.5124, 0.9967, 0.6127], ["N", 0.1949, 0.2733, 0.7304], ["Y", 0.0989, 0.3211, 0.8801], ["Y", 0.0641, 0.2294, 0.814], ["O", 0.7343, 0.813, 0.9066], ["O", 0.9342, 0.59, 0.9099], ["La", 0.6679, 0.1417, 0.8511], ["O", 0.5104, 0.3013, 0.9192], ["O", 0.5949, 0.5905, 0.846], ["N", 0.6482, 0.5068, 0.669], ["Y", 0.4063, 0.2083, 0.8187], ["O", 0.5776, 0.9019, 0.842], ["O", 0.2809, 0.0115, 0.7946], ["Y", 0.3213, 0.4705, 0.7592], ["N", 0.2941, 0.4764, 0.669], ["N", 0.6705, 0.5007, 0.6004], ["O", 0.9159, 0.5168, 0.7526], ["O", 0.9864, 0.4977, 0.966], ["O", 0.5836, 0.1312, 0.6655], ["La", 0.9149, 0.771, 0.6329], ["O", 0.1897, 0.4576, 0.7984], ["O", 0.9466, 0.7715, 0.6813], ["O", 0.4334, 0.1603, 0.8637], ["O", 0.1591, 0.8281, 0.6146], ["La", 0.157, 0.2006, 0.6436], ["O", 0.8253, 0.1737, 0.7336], ["O", 0.3578, 0.6698, 0.6122], ["N", 0.6946, 0.8055, 0.6144], ["Y", 0.3854, 0.6639, 0.6983], ["Y", 0.0203, 0.8508, 0.8052], ["Y", 0.715, 0.696, 0.7018], ["Y", 0.0089, 0.2832, 0.7069], ["O", 0.2514, 0.2756, 0.8502], ["Y", 0.6678, 0.5375, 0.8065], ["O", 0.6002, 0.772, 0.6751], ["O", 0.2462, 0.6443, 0.7367], ["O", 0.7851, 0.7851, 0.8013], ["La", 0.7621, 0.847, 0.8544], ["N", 0.014, 0.8798, 0.8509], ["N", 0.479, 0.2136, 0.7324], ["O", 0.9166, 0.1591, 0.8541], ["La", 0.1585, 0.5627, 0.9326], ["O", 0.8234, 0.1872, 0.9663], ["O", 0.1963, 0.7154, 0.8061], ["O", 0.006, 0.999, 0.6131], ["O", 0.9764, 0.3342, 0.9155], ["La", 0.6813, 0.2454, 0.763], ["O", 0.2217, 0.9142, 0.9052], ["Y", 0.0659, 0.981, 0.7038], ["O", 0.1646, 0.3535, 0.9653], ["Y", 0.3108, 0.85, 0.7697], ["La", 0.7483, 0.3745, 0.6535], ["O", 0.8535, 0.8828, 0.7285], ["O", 0.3347, 0.1484, 0.9649], ["O", 0.678, 0.8549, 0.9653], ["La", 0.7769, 0.3674, 0.9348], ["La", 0.419, 0.3399, 0.6988], ["O", 0.964, 0.1095, 0.6763], ["Y", 0.2994, 0.2985, 0.9402], ["N", 0.4173, 0.3683, 0.7863], ["La", 0.0209, 0.6568, 0.8641], ["La", 0.8435, 0.067, 0.93], ["Y", 0.1941, 0.0533, 0.8749], ["La", 0.4387, 0.016, 0.709], ["O", 0.9592, 0.505, 0.6118], ["O", 0.3032, 0.7943, 0.6732], ["O", 0.5068, 0.0095, 0.9648], ["Y", 0.0544, 0.6527, 0.7186], ["O", 0.1782, 0.3684, 0.6109], ["O", 0.8865, 0.2429, 0.7941], ["O", 0.3417, 0.1705, 0.6123], ["O", 0.8369, 0.1754, 0.6136], ["O", 0.5381, 0.9735, 0.7574], ["La", 0.7041, 0.995, 0.6457], ["La", 0.3436, 0.6463, 0.8329], ["O", 0.8154, 0.6527, 0.964], ["O", 0.1287, 0.1581, 0.9074], ["La", 0.8011, 0.9876, 0.764], ["O", 0.992, 0.0039, 0.9636], ["N", 0.6415, 0.2973, 0.8133], ["Y", 0.3516, 0.0019, 0.642], ["O", 0.903, 0.6032, 0.8181], ["O", 0.3584, 0.6696, 0.9637], ["La", 0.1635, 0.5737, 0.6431], ["O", 0.6593, 0.1338, 0.9079], ["La", 0.484, 0.4026, 0.8782], ["O", 0.0421, 0.0605, 0.7861], ["O", 0.5028, 0.5823, 0.7252], ["N", 0.1748, 0.5561, 0.866], ["La", 0.9968, 0.8192, 0.934]]}, "structure_after_r2scan": {"lattice_angstrom": [[9.228, 5.328, 0.0], [-9.228, 5.328, 0.0], [0.0, 0.0, 47.527]], "sites_fractional": [["Si", 0.9934, 0.4991, 0.5776], ["Si", 0.1655, 0.8286, 0.5791], ["Si", 0.998, 0.9994, 0.578], ["Si", 0.1702, 0.3411, 0.5772], ["Si", 0.3427, 0.6698, 0.5782], ["Si", 0.3327, 0.164, 0.5776], ["Si", 0.5198, 0.4985, 0.5725], ["Si", 0.6729, 0.8295, 0.5789], ["Si", 0.5042, 0.9998, 0.5784], ["Si", 0.6669, 0.3516, 0.5747], ["Si", 0.8092, 0.6417, 0.5729], ["Si", 0.8359, 0.1701, 0.5791], ["C", 0.1683, 0.6643, 0.5655], ["C", 0.3319, 0.9961, 0.5651], ["C", 0.1663, 0.1671, 0.565], ["C", 0.3432, 0.5022, 0.5645], ["C", 0.5063, 0.8355, 0.5644], ["C", 0.493, 0.3235, 0.5611], ["C", 0.6664, 0.6709, 0.5596], ["C", 0.8343, 0.0019, 0.5647], ["C", 0.6683, 0.1736, 0.566], ["C", 0.8374, 0.4975, 0.5599], ["C", 0.9927, 0.8245, 0.5665], ["C", 0.0005, 0.3356, 0.5644], ["Si", 0.1673, 0.6664, 0.5247], ["Si", 0.333, 0.9987, 0.5246], ["Si", 0.1661, 0.1668, 0.5245], ["Si", 0.3361, 0.5007, 0.524], ["Si", 0.5015, 0.8338, 0.5245], ["Si", 0.498, 0.3306, 0.5223], ["Si", 0.6664, 0.6684, 0.5217], ["Si", 0.8332, 0.0006, 0.5246], ["Si", 0.6671, 0.1685, 0.5247], ["Si", 0.8346, 0.4992, 0.5218], ["Si", 0.9978, 0.8308, 0.5245], ["Si", 0.9996, 0.3335, 0.5244], ["C", 0.1667, 0.5, 0.5105], ["C", 0.3333, 0.8333, 0.5105], ["C", 0.1667, 1.0, 0.5105], ["C", 0.3333, 0.3333, 0.5105], ["C", 0.5, 0.6667, 0.5105], ["C", 0.5, 0.1667, 0.5105], ["C", 0.6667, 0.5, 0.5105], ["C", 0.8333, 0.8333, 0.5105], ["C", 0.6667, 1.0, 0.5105], ["C", 0.8333, 0.3333, 0.5105], ["C", 0.0, 0.6667, 0.5105], ["C", 0.0, 0.1667, 0.5105], ["Si", 0.1667, 0.5, 0.4707], ["Si", 0.3333, 0.8333, 0.4707], ["Si", 0.1667, 1.0, 0.4707], ["Si", 0.3333, 0.3333, 0.4707], ["Si", 0.5, 0.6667, 0.4707], ["Si", 0.5, 0.1667, 0.4707], ["Si", 0.6667, 0.5, 0.4707], ["Si", 0.8333, 0.8333, 0.4707], ["Si", 0.6667, 1.0, 0.4707], ["Si", 0.8333, 0.3333, 0.4707], ["Si", 0.0, 0.6667, 0.4707], ["Si", 0.0, 0.1667, 0.4707], ["C", 0.1667, 0.6667, 0.4574], ["C", 0.3333, 0.0, 0.4574], ["C", 0.1667, 0.1667, 0.4574], ["C", 0.3333, 0.5, 0.4574], ["C", 0.5, 0.8333, 0.4574], ["C", 0.5, 0.3333, 0.4574], ["C", 0.6667, 0.6667, 0.4574], ["C", 0.8333, 0.0, 0.4574], ["C", 0.6667, 0.1667, 0.4574], ["C", 0.8333, 0.5, 0.4574], ["C", 0.0, 0.8333, 0.4574], ["C", 0.0, 0.3333, 0.4574], ["Si", 0.1667, 0.6667, 0.4177], ["Si", 0.3333, 0.0, 0.4177], ["Si", 0.1667, 0.1667, 0.4177], ["Si", 0.3333, 0.5, 0.4177], ["Si", 0.5, 0.8333, 0.4177], ["Si", 0.5, 0.3333, 0.4177], ["Si", 0.6667, 0.6667, 0.4177], ["Si", 0.8333, 0.0, 0.4177], ["Si", 0.6667, 0.1667, 0.4177], ["Si", 0.8333, 0.5, 0.4177], ["Si", 0.0, 0.8333, 0.4177], ["Si", 0.0, 0.3333, 0.4177], ["C", 1.0, 0.5, 0.4045], ["C", 0.1667, 0.8333, 0.4045], ["C", 0.0, 0.0, 0.4045], ["C", 0.1667, 0.3333, 0.4045], ["C", 0.3333, 0.6667, 0.4045], ["C", 0.3333, 0.1667, 0.4045], ["C", 0.5, 0.5, 0.4045], ["C", 0.6667, 0.8333, 0.4045], ["C", 0.5, 1.0, 0.4045], ["C", 0.6667, 0.3333, 0.4045], ["C", 0.8333, 0.6667, 0.4045], ["C", 0.8333, 0.1667, 0.4045], ["Si", 1.0, 0.5, 0.3647], ["Si", 0.1667, 0.8333, 0.3647], ["Si", 0.0, 0.0, 0.3647], ["Si", 0.1667, 0.3333, 0.3647], ["Si", 0.3333, 0.6667, 0.3647], ["Si", 0.3333, 0.1667, 0.3647], ["Si", 0.5, 0.5, 0.3647], ["Si", 0.6667, 0.8333, 0.3647], ["Si", 0.5, 1.0, 0.3647], ["Si", 0.6667, 0.3333, 0.3647], ["Si", 0.8333, 0.6667, 0.3647], ["Si", 0.8333, 0.1667, 0.3647], ["C", 0.1667, 0.6667, 0.3514], ["C", 0.3333, 0.0, 0.3514], ["C", 0.1667, 0.1667, 0.3514], ["C", 0.3333, 0.5, 0.3514], ["C", 0.5, 0.8333, 0.3514], ["C", 0.5, 0.3333, 0.3514], ["C", 0.6667, 0.6667, 0.3514], ["C", 0.8333, 0.0, 0.3514], ["C", 0.6667, 0.1667, 0.3514], ["C", 0.8333, 0.5, 0.3514], ["C", 0.0, 0.8333, 0.3514], ["C", 0.0, 0.3333, 0.3514], ["H", 0.1667, 0.6667, 0.3289], ["H", 0.3333, 0.0, 0.3289], ["H", 0.1667, 0.1667, 0.3289], ["H", 0.3333, 0.5, 0.3289], ["H", 0.5, 0.8333, 0.3289], ["H", 0.5, 0.3333, 0.3289], ["H", 0.6667, 0.6667, 0.3289], ["H", 0.8333, 0.0, 0.3289], ["H", 0.6667, 0.1667, 0.3289], ["H", 0.8333, 0.5, 0.3289], ["H", 0.0, 0.8333, 0.3289], ["H", 0.0, 0.3333, 0.3289], ["Si", 0.0008, 0.5003, 0.9996], ["Si", 0.1657, 0.8294, 0.9984], ["Si", 0.9982, 0.0016, 0.9977], ["Si", 0.1659, 0.3373, 0.9993], ["Si", 0.3379, 0.6679, 0.9992], ["Si", 0.3304, 0.1581, 0.9992], ["Si", 0.497, 0.4985, 0.001], ["Si", 0.6667, 0.84, 0.9993], ["Si", 0.4971, 0.9989, 0.9991], ["Si", 0.6639, 0.3319, 0.0085], ["Si", 0.826, 0.6667, 0.9976], ["Si", 0.833, 0.1728, 0.0001], ["C", 0.1676, 0.6654, 0.0126], ["C", 0.3304, 0.9958, 0.0131], ["C", 0.1666, 0.1674, 0.0117], ["C", 0.3328, 0.5002, 0.0137], ["C", 0.5003, 0.8357, 0.0131], ["C", 0.496, 0.3299, 0.0136], ["C", 0.6642, 0.6686, 0.0126], ["C", 0.834, 0.0044, 0.0125], ["C", 0.6639, 0.1654, 0.0141], ["C", 0.832, 0.5019, 0.0122], ["C", 0.997, 0.8318, 0.0112], ["C", 0.9997, 0.3353, 0.0135], ["Si", 0.1675, 0.6664, 0.0524], ["Si", 0.332, 0.9983, 0.0526], ["Si", 0.1661, 0.1662, 0.052], ["Si", 0.333, 0.5005, 0.0529], ["Si", 0.4995, 0.8334, 0.0526], ["Si", 0.4982, 0.3322, 0.0539], ["Si", 0.6664, 0.668, 0.0525], ["Si", 0.834, 0.0009, 0.0524], ["Si", 0.6659, 0.1653, 0.0539], ["Si", 0.834, 0.5013, 0.0534], ["Si", 0.9991, 0.8333, 0.0517], ["Si", 0.0008, 0.3337, 0.0528], ["C", 0.1667, 0.5, 0.0661], ["C", 0.3333, 0.8333, 0.0661], ["C", 0.1667, 1.0, 0.0661], ["C", 0.3333, 0.3333, 0.0661], ["C", 0.5, 0.6667, 0.0661], ["C", 0.5, 0.1667, 0.0661], ["C", 0.6667, 0.5, 0.0661], ["C", 0.8333, 0.8333, 0.0661], ["C", 0.6667, 1.0, 0.0661], ["C", 0.8333, 0.3333, 0.0661], ["C", 0.0, 0.6667, 0.0661], ["C", 0.0, 0.1667, 0.0661], ["Si", 0.1667, 0.5, 0.106], ["Si", 0.3333, 0.8333, 0.106], ["Si", 0.1667, 1.0, 0.106], ["Si", 0.3333, 0.3333, 0.106], ["Si", 0.5, 0.6667, 0.106], ["Si", 0.5, 0.1667, 0.106], ["Si", 0.6667, 0.5, 0.106], ["Si", 0.8333, 0.8333, 0.106], ["Si", 0.6667, 1.0, 0.106], ["Si", 0.8333, 0.3333, 0.106], ["Si", 0.0, 0.6667, 0.106], ["Si", 0.0, 0.1667, 0.106], ["C", 0.1667, 0.6667, 0.1192], ["C", 0.3333, 0.0, 0.1192], ["C", 0.1667, 0.1667, 0.1192], ["C", 0.3333, 0.5, 0.1192], ["C", 0.5, 0.8333, 0.1192], ["C", 0.5, 0.3333, 0.1192], ["C", 0.6667, 0.6667, 0.1192], ["C", 0.8333, 0.0, 0.1192], ["C", 0.6667, 0.1667, 0.1192], ["C", 0.8333, 0.5, 0.1192], ["C", 0.0, 0.8333, 0.1192], ["C", 0.0, 0.3333, 0.1192], ["Si", 0.1667, 0.6667, 0.1589], ["Si", 0.3333, 0.0, 0.1589], ["Si", 0.1667, 0.1667, 0.1589], ["Si", 0.3333, 0.5, 0.1589], ["Si", 0.5, 0.8333, 0.1589], ["Si", 0.5, 0.3333, 0.1589], ["Si", 0.6667, 0.6667, 0.1589], ["Si", 0.8333, 0.0, 0.1589], ["Si", 0.6667, 0.1667, 0.1589], ["Si", 0.8333, 0.5, 0.1589], ["Si", 0.0, 0.8333, 0.1589], ["Si", 0.0, 0.3333, 0.1589], ["C", 1.0, 0.5, 0.1721], ["C", 0.1667, 0.8333, 0.1721], ["C", 0.0, 0.0, 0.1721], ["C", 0.1667, 0.3333, 0.1721], ["C", 0.3333, 0.6667, 0.1721], ["C", 0.3333, 0.1667, 0.1721], ["C", 0.5, 0.5, 0.1721], ["C", 0.6667, 0.8333, 0.1721], ["C", 0.5, 1.0, 0.1721], ["C", 0.6667, 0.3333, 0.1721], ["C", 0.8333, 0.6667, 0.1721], ["C", 0.8333, 0.1667, 0.1721], ["Si", 1.0, 0.5, 0.2119], ["Si", 0.1667, 0.8333, 0.2119], ["Si", 0.0, 0.0, 0.2119], ["Si", 0.1667, 0.3333, 0.2119], ["Si", 0.3333, 0.6667, 0.2119], ["Si", 0.3333, 0.1667, 0.2119], ["Si", 0.5, 0.5, 0.2119], ["Si", 0.6667, 0.8333, 0.2119], ["Si", 0.5, 1.0, 0.2119], ["Si", 0.6667, 0.3333, 0.2119], ["Si", 0.8333, 0.6667, 0.2119], ["Si", 0.8333, 0.1667, 0.2119], ["C", 0.1667, 0.6667, 0.2252], ["C", 0.3333, 0.0, 0.2252], ["C", 0.1667, 0.1667, 0.2252], ["C", 0.3333, 0.5, 0.2252], ["C", 0.5, 0.8333, 0.2252], ["C", 0.5, 0.3333, 0.2252], ["C", 0.6667, 0.6667, 0.2252], ["C", 0.8333, 0.0, 0.2252], ["C", 0.6667, 0.1667, 0.2252], ["C", 0.8333, 0.5, 0.2252], ["C", 0.0, 0.8333, 0.2252], ["C", 0.0, 0.3333, 0.2252], ["H", 0.1667, 0.6667, 0.2477], ["H", 0.3333, 0.0, 0.2477], ["H", 0.1667, 0.1667, 0.2477], ["H", 0.3333, 0.5, 0.2477], ["H", 0.5, 0.8333, 0.2477], ["H", 0.5, 0.3333, 0.2477], ["H", 0.6667, 0.6667, 0.2477], ["H", 0.8333, 0.0, 0.2477], ["H", 0.6667, 0.1667, 0.2477], ["H", 0.8333, 0.5, 0.2477], ["H", 0.0, 0.8333, 0.2477], ["H", 0.0, 0.3333, 0.2477], ["Y", 0.4444, 0.0672, 0.9277], ["O", 0.4931, 0.4816, 0.967], ["O", 0.4014, 0.5063, 0.9119], ["N", 0.1808, 0.8917, 0.7345], ["Y", 0.9939, 0.4857, 0.7939], ["O", 0.1658, 0.8203, 0.9643], ["Y", 0.6048, 0.6661, 0.9387], ["La", 0.5078, 0.5748, 0.6368], ["O", 0.9723, 0.4595, 0.6838], ["N", 0.2586, 0.0915, 0.6736], ["Y", 0.2468, 0.1131, 0.7562], ["O", 0.512, 0.9969, 0.6126], ["N", 0.1938, 0.2647, 0.7303], ["Y", 0.0979, 0.3123, 0.8788], ["Y", 0.0592, 0.2189, 0.8136], ["O", 0.7756, 0.8231, 0.9086], ["O", 0.953, 0.5946, 0.9084], ["La", 0.6733, 0.1387, 0.8448], ["O", 0.5252, 0.3064, 0.9188], ["O", 0.6174, 0.5928, 0.8482], ["N", 0.6407, 0.4975, 0.6687], ["Y", 0.4144, 0.2215, 0.8157], ["O", 0.5867, 0.8963, 0.8394], ["O", 0.2882, 0.0128, 0.7935], ["Y", 0.3222, 0.463, 0.7591], ["N", 0.2893, 0.4704, 0.6695], ["N", 0.6693, 0.5014, 0.5992], ["O", 0.9176, 0.5113, 0.7531], ["O", 0.9925, 0.5012, 0.9654], ["O", 0.5794, 0.1249, 0.6659], ["La", 0.9131, 0.7655, 0.6326], ["O", 0.1767, 0.4399, 0.7962], ["O", 0.9386, 0.7628, 0.6803], ["O", 0.4452, 0.1662, 0.86], ["O", 0.1588, 0.8262, 0.6143], ["La", 0.1532, 0.1965, 0.6425], ["O", 0.8304, 0.173, 0.7334], ["O", 0.355, 0.6697, 0.6123], ["N", 0.6907, 0.8016, 0.6141], ["Y", 0.3843, 0.6583, 0.6983], ["Y", 0.0271, 0.8509, 0.8049], ["Y", 0.7098, 0.6865, 0.7016], ["Y", 0.0123, 0.28, 0.7065], ["O", 0.2507, 0.2739, 0.8483], ["Y", 0.679, 0.5456, 0.8066], ["O", 0.598, 0.7666, 0.675], ["O", 0.2482, 0.6407, 0.7372], ["O", 0.7942, 0.7913, 0.8021], ["La", 0.7747, 0.8498, 0.854], ["N", 0.029, 0.8888, 0.8496], ["N", 0.4698, 0.2008, 0.7328], ["O", 0.9139, 0.1501, 0.854], ["La", 0.1756, 0.5658, 0.9326], ["O", 0.8218, 0.1912, 0.9665], ["O", 0.2064, 0.7069, 0.8058], ["O", 0.0035, 0.9943, 0.6128], ["O", 0.9854, 0.3314, 0.9153], ["La", 0.6846, 0.2446, 0.761], ["O", 0.2346, 0.9172, 0.904], ["Y", 0.0566, 0.9711, 0.702], ["O", 0.1689, 0.3511, 0.9651], ["Y", 0.3159, 0.8444, 0.7699], ["La", 0.7456, 0.3693, 0.6543], ["O", 0.8495, 0.8736, 0.728], ["O", 0.3395, 0.1525, 0.965], ["O", 0.6729, 0.8507, 0.9649], ["La", 0.7946, 0.368, 0.9314], ["La", 0.4112, 0.329, 0.6988], ["O", 0.9616, 0.1037, 0.676], ["Y", 0.3124, 0.3072, 0.94], ["N", 0.4432, 0.4128, 0.7906], ["La", 0.0493, 0.6688, 0.8631], ["La", 0.8393, 0.0618, 0.9307], ["Y", 0.2115, 0.0592, 0.8731], ["La", 0.439, 0.0077, 0.7089], ["O", 0.9572, 0.5042, 0.6116], ["O", 0.2941, 0.7842, 0.6741], ["O", 0.5082, 0.0127, 0.9655], ["Y", 0.0569, 0.6468, 0.7189], ["O", 0.1788, 0.3696, 0.6109], ["O", 0.8731, 0.2234, 0.7954], ["O", 0.3432, 0.1715, 0.6122], ["O", 0.8375, 0.1712, 0.6135], ["O", 0.5411, 0.9646, 0.7561], ["La", 0.7018, 0.9895, 0.6451], ["La", 0.3493, 0.6229, 0.83], ["O", 0.8068, 0.6565, 0.9629], ["O", 0.1578, 0.1713, 0.9057], ["La", 0.7988, 0.9818, 0.7637], ["O", 0.9923, 0.0017, 0.9633], ["N", 0.6493, 0.3005, 0.8102], ["Y", 0.3486, 0.9992, 0.6416], ["O", 0.9165, 0.6078, 0.819], ["O", 0.352, 0.667, 0.965], ["La", 0.16, 0.5699, 0.6432], ["O", 0.6671, 0.1303, 0.9103], ["La", 0.4866, 0.402, 0.8775], ["O", 0.0457, 0.0567, 0.7852], ["O", 0.4985, 0.5722, 0.7244], ["N", 0.182, 0.5443, 0.8638], ["La", 0.0101, 0.8255, 0.9323]]}, "definitions": "The barrier for holes is the channel's valence edge less the insulator's, and that for electrons is the insulator's conduction edge less the channel's. By our own rule, the glass's valence edge passes over one filled level for every 20 anions, which in oxides usually puts it 0.2 to 0.7 eV under the highest, and with nitrogen can put it further. Its conduction edge passes over up to as many empty levels that are spread over fewer than ten atoms.", "run_times": ["r²SCAN and HSE06 on the channel's crystal (8 atoms): 8 s on 16 vCPUs (Intel Xeon).", "melt, quench and vibrations of the glass with PET-MAD, 6 runs (95 atoms): 1,228 to 1,261 s each on 4 vCPUs (AMD EPYC).", "r²SCAN relaxation of the glass in the DFT code, 6 runs (95 atoms): 163 to 711 s each on 16 vCPUs (AMD EPYC, Intel Xeon).", "levels of the glass in the DFT code, once with HSE06 and twice with dielectric-dependent PBE0, 6 runs (95 atoms): 277 to 1,342 s each on 16 vCPUs (AMD EPYC, Intel Xeon).", "melt and quench of the insulator on the channel with PET-MAD, 10 runs (269 atoms): 788 to 1,867 s each on 16 vCPUs (AMD EPYC, Intel Xeon).", "r²SCAN relaxation of the stack in the DFT code, 10 runs (365 atoms): 252 to 620 s each on 16 vCPUs (AMD EPYC, Intel Xeon)."]}